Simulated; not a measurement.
{"formula": "Sr3TiRuO7", "space_group": "I4mm", "property": "surface energy and work function", "of": {"face": "(1 0 1)", "terminations": ["half a plane of Sr, with O at 0.37 Å, Sr at 0.71 Å, O at 1.18 Å and TiO at 1.55 Å beneath it as cut", "half a plane of Sr, with O at 0.37 Å, Sr at 0.70 Å, O at 1.16 Å and RuO at 1.54 Å beneath it as cut"]}, "method": {"name": "r²SCAN on a slab", "program": "dft", "known_error": "In our r²SCAN tests on four faces of Fe and Ni, work functions were 0.25 to 1.0 eV too low, and Fe's mean surface energy matched measurement; other magnets' are untested."}, "notes": ["The slab was started in the crystal's magnetic order, and no other was tried at the face.", "The surface stress is rough: in our test on one face of a metal, it went from 0.8 to 1.9 N/m with the mesh and the thickness.", "The moments are sizes, for each element's outermost atoms, however deep those lie. Each is within a sphere whose radius is about 0.4 of its atom's shortest bond, so a change in that bond at the face changes the value by that alone.", "The cut leaves half of one plane on each side, and a face that ends in a whole plane can have very different values.", "The cut breaks 29.5 Sr–O (2.65 to 2.79 Å), 2.5 Ru–O (1.95 Å) and 2.5 Ti–O (1.95 Å) bonds per nm², for the two new faces together.", "The slab's two sides differ, so its energy and stress are their means, and any pair of numbers is in the order of the terminations.", "The slab is bare and stoichiometric. A learned potential (PET-OMat) chose its cut and starting positions, from which r²SCAN relaxed it, with its middle held. A reconstruction may have been missed, and no other thickness was tried.", "The remaining notes are on the crystal's structure and ground state.", "Without a U, r²SCAN can turn an insulating oxide or halide with moments into a metal.", "r²SCAN can give a metal moments that are too large, or that the real one lacks, and can choose the wrong order."], "caution": "The crystal's structure or ground state is in some doubt; see the notes after the results.", "structure": {"cell": {"a": 3.906, "c": 20.438}, "sites": [["Sr", "2a", 0, 0, 0], ["Sr", "2a", 0, 0, 0.1831], ["Sr", "2a", 0, 0, 0.3695], ["Ti", "2a", 0, 0, 0.5864], ["Ru", "2a", 0, 0, 0.7816], ["O", "2a", 0, 0, 0.491], ["O", "2a", 0, 0, 0.6829], ["O", "2a", 0, 0, 0.8806], ["O", "4b", 0, 0.5, 0.0878], ["O", "4b", 0, 0.5, 0.2806]], "relaxed_in": "r²SCAN", "starting_structure": "a calculated one from the Materials Project", "slab": {"atoms": 72, "thickness_A": 11.5, "surface_cell": {"a": 7.81, "b": 10.59, "gamma": 100.6}}}, "values": {"mean_surface_energy_J_per_m2": 1.17, "work_function_eV": [2.41, 2.72], "mean_tensile_surface_stress_averaged_over_directions_N_per_m": 1.6, "outer_atoms_move_out_from_slab_middle_A": [{"Sr": -0.32}, {"Sr": -0.23}], "moment_within_spheres_of_topmost_atoms_μB": [{"Ru": 1.12}, {"Ru": 1.79}], "their_moment_within_spheres_in_the_crystal_μB": [{"Ru": 1.1}, {"Ru": 1.1}]}, "ground_state": {"method": "r²SCAN", "program": "dft", "energy_above_hull_meV_per_atom": 6, "magnetic_order": "ferromagnetic", "kind_of_order_is_decided_in_this_method": false}, "notes_on_the_results": {"notes": ["Another cut of this face gives 1.28 J/m², as the mean of its two sides.", "Another cut of this face gives 1.25 J/m², as the mean of its two sides.", "The remaining notes are on the crystal's structure and ground state.", "The magnetic order is undecided, since the lowest states are too close to rank with confidence.", "The Ru ions lie on a symmetry axis and, by a rough count from the net moment, may have their d level partly filled, and no run started from a Jahn–Teller distortion that alternates from ion to ion. So r²SCAN could have missed a gap that needs such a distortion, or an order of the orbitals or charges.", "The ground state leaves out spin–orbit coupling, which is strong on Ru, and can change or remove the moments, and with them the order and any gap."]}, "run_times": {"this_property": ["The learned potential PET-OMat, first guess at the structure, which DFT may not use (12 atoms): 7 s on 4 vCPUs (AMD EPYC).", "The learned potential PET-OMat, screening and relaxations of candidate slabs, 4 runs: from 1.9 min (at most 168 atoms, 1 face) to 4.9 min (at most 96 atoms, 13 faces) on 16 vCPUs (AMD EPYC), summing to 11 min.", "r²SCAN relaxation in a fixed cell, 6 runs (spin-polarised, cell with vacuum): from 30 s (12 atoms, 100 k-points, 5 steps) to 18 min (48 atoms, 40 k-points, 7 steps) on 16 vCPUs, summing to 44 min.", "r²SCAN single point, 10 runs (spin-polarised): from 28 s (12 atoms, 196 k-points, cell with vacuum) to 13 min (48 atoms, 70 k-points, cell with vacuum) on 16 vCPUs, summing to 59 min.", "Together these used 30 vCPU-hours.", "These runs were for 6 cuts of its faces together."]}}